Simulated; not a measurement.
{"formula": "Y3Sc3RuBi2", "space_group": "P-62m", "property": "a calculation that gave no result", "of": {"calculation": "the spins' linear response", "settings": {"transition": "Curie", "functional": "r2SCAN"}}, "method": {"name": "the spins' linear response, for the crystal as relaxed in r²SCAN+rVV10", "program": "dft"}, "caution": "The crystal's structure or ground state is in some doubt; see the notes after the results.", "structure": {"cell": {"a": 7.941, "c": 4.179}, "sites": [["Y", "3f", 0.3922, 0, 0], ["Sc", "3g", 0.7767, 0, 0.5], ["Ru", "1a", 0, 0, 0], ["Bi", "2d", "1/3", "2/3", 0.5]], "relaxed_in": "r²SCAN+rVV10", "starting_structure": "a calculated one from the Open Quantum Materials Database"}, "ground_state": {"method": "r²SCAN+rVV10", "program": "dft", "energy_above_hull_meV_per_atom": 0, "magnetic_order": "ferromagnetic", "kind_of_order_is_decided_in_this_method": false}, "notes_on_the_results": {"notes": ["The calculation in r²SCAN gave no ordering temperature. The response couldn't be completed, as happens where a moment dies on the finer mesh or the state is unstable, so there are no values.", "The remaining notes are on the crystal's structure and ground state.", "The magnetic order is undecided, since no order with opposed spins was tried. DFT often gives a metal weak moments that the real one lacks, so this one's may not be real."]}, "run_times": {"this_calculation": ["r²SCAN single point (9 atoms, 112 k-points, spin-polarised, light settings): 15 s on 4 vCPUs (AMD EPYC).", "r²SCAN single point with exchange couplings, stopped by an error (9 atoms, 588 k-points, spin-polarised): 24 min on 16 vCPUs (AMD EPYC).", "Together these used 6.5 vCPU-hours."]}}